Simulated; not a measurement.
{"material": "AuZn with Pt on 3 of 10 Au sites and Sn on 1 of 10 Zn sites", "family": "alloyed compounds of solder joints and wire bonds", "design": {"compound": "AuZn", "pad_additive": "Pt", "pad_percent": 30, "solder_additive": "Sn", "solder_percent": 10}, "formula": "Au7Pt3Zn9Sn", "started_from": "a measured structure of the plain compound (Matsuo et al., Transactions of the Japan Institute of Metals, 1981; Crystallography Open Database 1510322)", "space_group_of_that_start": "Pm-3m", "method": "r²SCAN, at 0 K, with the cell and atoms relaxed and without spin–orbit coupling", "check_against_measurements": {"summary": "For plain compounds the change of volume passed its check against diffraction, where differences between two missed by 1.6 percentage points (root mean square, 106 crystals), or 2.1 for those of Fe and Co (19). So did an additive's effect on it in alloys without Fe or Co, missing by 0.8 in 10 series. The heat was compared with calorimetry on 52 crystals, and on 11 additions, whose effects it missed by 3.7 kJ for each mole of atoms, against a bar of 2.5, and the energy above rivals is unchecked.", "properties": {"change of volume": {"bar": "missed, with an error in an additive's effect of 1.01 percentage points in alloys with Fe or Co, the only ones that missed, against a bar of 1 and 1.7 for predicting no change", "least_change_taken_as_resolved": "2.2 percentage points"}, "heat of reaction": {"bar": "missed, with an error in a change of 11 kJ for each mole of atoms, against a bar of 8 and 27 for predicting no change", "least_change_taken_as_resolved": "11.1 kJ/mol of atoms"}}}, "warnings": "The compound is in the lowest of the ordered structures that were tried, which isn't always the one that is known, and it may form only when hot or under pressure. Most measured compounds of Cu, Ni, Fe and Co give out more heat than is calculated, so a positive heat needn't mean that one doesn't form. The rivals are the elements and a list of binary compounds, calculated in the same way, with no solid solutions or ternary compounds. Phonons aren't tested.", "volume_change_on_forming_from_the_solid_elements_percent": -3.17, "heat_of_formation_kJ_per_mole_of_atoms": -28.29, "energy_above_its_rivals_kJ_per_mole_of_atoms": 5.27, "rivals_lowest_mixture_by_shares_of_the_atoms": {"AuZn": 0.7, "PtSn": 0.1, "PtZn": 0.2}, "largest_move_of_an_atom_on_relaxing_angstrom": 0.39, "largest_strain_of_the_cells_shape_percent": 5.4, "passes_the_test_of_stability": false, "test_of_stability": "On relaxing, no atom moves by over 0.6 Å and the cell's shape strains by at most 12%. The crystal also lies at most 5 kJ for each mole of atoms above its rivals, or, if the compound without additives already lies above its own rivals, at most 5 kJ more than that.", "volume_cubic_angstrom_per_atom": 15.788, "density_g_per_cm3": 14.048, "structure_before_relaxing": {"cell_angstrom": [[7.0789, 0.0, 0.0], [-2.8316, 6.4879, 0.0], [-1.4158, -0.6179, 6.9083]], "symbols": ["Au", "Sn", "Au", "Zn", "Au", "Zn", "Pt", "Zn", "Pt", "Zn", "Au", "Zn", "Au", "Zn", "Au", "Zn", "Pt", "Zn", "Au", "Zn"], "fractional_positions": [[0.0, 0.0, 0.0], [0.75, 0.2, 0.85], [-0.0, 0.2, 0.6], [0.75, 0.4, 0.45], [0.5, 0.0, 0.5], [0.25, 0.2, 0.35], [-0.0, 0.4, 0.2], [0.75, 0.6, 0.05], [0.5, 0.2, 0.1], [0.25, 0.4, 0.95], [-0.0, 0.6, 0.8], [0.75, 0.8, 0.65], [0.5, 0.4, 0.7], [0.25, 0.6, 0.55], [0.0, 0.8, 0.4], [0.75, 0.0, 0.25], [0.5, 0.6, 0.3], [0.25, 0.8, 0.15], [0.5, 0.8, 0.9], [0.25, 0.0, 0.75]]}, "structure_after_relaxing": {"cell_angstrom": [[6.8468, -0.1854, -0.0264], [-2.9113, 6.59, -0.2074], [-1.3802, -0.812, 7.1166]], "symbols": ["Au", "Sn", "Au", "Zn", "Au", "Zn", "Pt", "Zn", "Pt", "Zn", "Au", "Zn", "Au", "Zn", "Au", "Zn", "Pt", "Zn", "Au", "Zn"], "fractional_positions": [[-0.00456, -0.04073, 0.00931], [0.76289, 0.20577, 0.85661], [0.02869, 0.23358, 0.59615], [0.73162, 0.40801, 0.41624], [0.48399, 0.01572, 0.48059], [0.26254, 0.21948, 0.33205], [0.00353, 0.38881, 0.2158], [0.74008, 0.56551, 0.07572], [0.49292, 0.1501, 0.09889], [0.27213, 0.36934, 0.98427], [-0.00695, 0.62136, 0.76398], [0.73822, 0.82607, 0.64406], [0.50837, 0.42769, 0.68931], [0.25808, 0.62519, 0.54219], [-0.00483, 0.81554, 0.40724], [0.75761, 0.00305, 0.26126], [0.50104, 0.62207, 0.30766], [0.22768, 0.76272, 0.14545], [0.49176, 0.75884, 0.9215], [0.25524, 0.02191, 0.75186]]}, "additives_sites": "One ordered arrangement, the lowest that the learned potential PET-MAD found on relaxing candidates. It also gave the starting volume.", "run_times": ["search of arrangements with the learned potential PET-MAD (20 atoms): 87 s on 16 vCPUs (AMD EPYC).", "r²SCAN relaxation of the cell, 2 runs (20 atoms): 1,557 to 3,926 s each on 16 vCPUs (Intel Xeon).", "r²SCAN bands in the DFT code (20 atoms): 199 s on 16 vCPUs (Intel Xeon)."]}